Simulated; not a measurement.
{"formula": "K4MgCl6", "space_group": "R-3c", "property": "orbital make-up of the electronic states", "method": {"name": "r²SCAN+rVV10, with Löwdin's projections of the states", "program": "our DFT code", "known_error": "In our tests on 61 crystals, our DFT code and VASP agreed within 0.05 eV on a centre and 1 point on a share nine times in ten, but another choice of orbitals often changes a share by 10 to 60% of itself, and typically moves a centre by 0.1 eV, or by 0.3 for an early metal's d and 0.7 for a metal's p."}, "notes": ["Our DFT code projects the states on free atoms' orbitals, made orthogonal by Löwdin's method, and our own script averages over energy, so counts and shares are approximate.", "A shell's centre is the mean energy of the middle 80% of its filled states, over all its element's atoms, and its marks are the means around their 10% and 90% points. Its count includes its share of the bonds, so a formally empty shell has one too.", "Energies are from the valence-band top, and states are counted down to −17 eV. A shell may have gaps between its marks, so its centre is a mean and needn't be a level. Weight in a distant band can pull a mark far out, and the centre too.", "The shares of the highest filled and the lowest empty state are means over any states that are degenerate with them. Those within 0.3 eV can differ, since a flatter band nearby can outweigh that state.", "The remaining notes are on the crystal's structure and ground state.", "The gap of a halide in r²SCAN+rVV10 is typically 25 to 35% too narrow, by our tests."], "caution": "Some of these results are doubtful; see the notes after them.", "values": {"filled_shells": {"K 3p": {"electrons_per_atom": 6.0, "centre_eV": -11.07, "lower_mark_eV": -11.1, "upper_mark_eV": -10.9}, "Cl 3p": {"electrons_per_atom": 5.8, "centre_eV": -0.88, "lower_mark_eV": -1.9, "upper_mark_eV": -0.1}}, "shares_within_0.3_eV_of_the_valence_band_top_percent": {"Cl 3p": 99, "the rest": 1}, "shares_within_0.3_eV_of_the_conduction_band_bottom_percent": {"Cl 3p": 2, "the rest": 98}, "shares_of_the_highest_filled_state_percent": {"Cl 3p": 99, "the rest": 1}, "shares_of_the_lowest_empty_state_percent": {"the rest": 100}}, "structure": {"cell": {"a": 11.839, "c": 14.731}, "sites": [["K", "6a", 0, 0, 0.25], ["K", "18e", 0.3735, 0, 0.25], ["Mg", "6b", 0, 0, 0], ["Cl", "36f", 0.0293, 0.187, 0.4009]], "relaxed_in": "r²SCAN+rVV10", "starting_structure": "a calculated one from the Alexandria database"}, "ground_state": {"method": "r²SCAN+rVV10", "program": "our DFT code", "energy_above_hull_meV_per_atom": 0, "magnetic_order": "none"}, "notes_on_the_results": {"notes": ["The highest energy at which K 3p holds most of the states is −10.81 eV, and the next band begins 7.95 eV above that.", "The rest of the states lies in shells that aren't named, such as most elements' outer s, or in no orbital, as between the atoms. At the conduction-band bottom it is so large that the named shells are a poor description. Most metals' empty p shells aren't projected on, so their neighbours' counts and shares take in part of that weight."]}, "run_times": {"this_property": ["Our DFT code, r²SCAN+rVV10 single point with density of states (22 atoms, 3×3×3 k-mesh, 7×7×7 k-mesh for the density of states): 19 s on 16 vCPUs (AMD EPYC)."]}}